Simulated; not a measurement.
{"formula": "Sc2Zr4In3N3", "space_group": "C2/c", "property": "electric field gradients and quadrupole couplings", "method": {"name": "r²SCAN", "program": "dft", "known_error": "In our tests on 74 crystals, 83 quadrupole couplings of various elements lay typically 10% from the measured ones, and within 25% four times in five, though small ones can be far off."}, "notes": ["The gradients are for atoms at rest. Vzz is the tensor's principal value of largest size. A coupling is the size of eQVzz/h, for the isotope's tabulated quadrupole moment Q (Stone, IAEA, INDC(NDS)-0833, 2021). A site's number counts its element's sites in the structure's order.", "Spin–orbit coupling is left out, which can move the gradients at and beside In. In our tests it moved some heavy elements' by next to nothing, and Bi's in Bi₂Se₃ by over half."], "caution": "Some of these results are doubtful; see the notes after them.", "values": {"sites": {"Sc": {"Vzz_1e21_V_per_m2": 1.63, "asymmetry": 0.02, "isotope": "45Sc", "quadrupole_coupling_size_MHz": 8.65, "highest_NQR_line_MHz": 1.85}, "Zr1": {"Vzz_1e21_V_per_m2": 4.19, "asymmetry": 0.1, "isotope": "91Zr", "quadrupole_coupling_size_MHz": 17.8, "highest_NQR_line_MHz": 5.34}, "Zr2": {"Vzz_1e21_V_per_m2": 4.19, "asymmetry": 0.08, "isotope": "91Zr", "quadrupole_coupling_size_MHz": 17.8, "highest_NQR_line_MHz": 5.34}, "In1": {"Vzz_1e21_V_per_m2": -26.4, "asymmetry": 0.04, "Vzz_axis": "at 37° to its shortest bond (to Zr)", "isotope": "115In", "quadrupole_coupling_size_MHz": 493, "highest_NQR_line_MHz": 82.1}, "In2": {"Vzz_1e21_V_per_m2": -26.7, "asymmetry": 0.04, "Vzz_axis": "at 37° to its shortest bond (to Zr)", "isotope": "115In", "quadrupole_coupling_size_MHz": 498, "highest_NQR_line_MHz": 83.0}, "N1": {"Vzz_1e21_V_per_m2": -0.33, "asymmetry": 0.75, "isotope": "14N", "quadrupole_coupling_size_MHz": 0.165, "highest_NQR_line_MHz": 0.155}, "N2": {"Vzz_1e21_V_per_m2": -0.35, "asymmetry": 0.24, "isotope": "14N", "quadrupole_coupling_size_MHz": 0.173, "highest_NQR_line_MHz": 0.14}}}, "structure": {"cell": {"a": 9.916, "b": 5.73, "c": 15.071, "beta": 102.6}, "sites": [["Sc", "8f", 0.055, 0.0822, 0.9183], ["Zr", "8f", 0.11, 0.4151, 0.0814], ["Zr", "8f", 0.224, 0.4174, 0.4186], ["In", "4e", 0, 0.5828, 0.25], ["In", "8f", 0.1674, 0.0845, 0.2504], ["N", "4c", 0.25, 0.25, 0], ["N", "8f", 0.0826, 0.2476, 0.5]], "relaxed_in": "r²SCAN", "starting_structure": "a calculated one from the Open Quantum Materials Database"}, "ground_state": {"method": "r²SCAN", "program": "dft", "energy_above_hull_meV_per_atom": 8, "magnetic_order": "none"}, "notes_on_the_results": {"notes": ["By Löwdin's projections, In1's p orbital along the axis of Vzz holds 1.09 electrons, and the two across it 0.64 each on average; In2's p orbital along the axis of Vzz holds 1.09 electrons, and the two across it 0.64 each on average. These counts move charge from anions to cations, so they compare only between sites with like neighbours, and to about 0.03 electron. In our tests such counts followed large changes of a gradient, but not always those of about 10%.", "At Sc, Zr1, Zr2, N1 and N2, a coarser mesh of k-points may change the gradient by up to a quarter, or by 0.04 × 10²¹ V/m² where it is small."]}, "run_times": {"this_property": ["r²SCAN single point with electric field gradients, 2 runs (24 atoms): 28 s (484 k-points) and 30 s (225 k-points) on 16 vCPUs.", "r²SCAN single point (24 atoms, 225 k-points): 39 s on 16 vCPUs (AMD EPYC).", "Together these used 26 vCPU-minutes."]}}